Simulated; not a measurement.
{"formula": "Cu4P3Se4", "space_group": "P-1", "property": "electric field gradients and quadrupole couplings", "method": {"name": "r²SCAN", "program": "dft", "known_error": "In our tests on 74 crystals, 83 quadrupole couplings of various elements lay typically 10% from the measured ones, and within 25% four times in five, though small ones can be far off."}, "notes": ["The gradients are for atoms at rest. Vzz is the tensor's principal value of largest size. A coupling is the size of eQVzz/h, for the isotope's tabulated quadrupole moment Q (Stone, IAEA, INDC(NDS)-0833, 2021). A site's number counts its element's sites in the structure's order.", "The remaining notes are on the crystal's structure and ground state.", "r²SCAN puts Cu's and Ag's filled d levels too high, so such a compound's gap is typically 0.6 to 1.1 eV too narrow, and can close."], "caution": "Some of these results are doubtful; see the notes after them.", "structure": {"cell": {"a": 6.439, "b": 7.077, "c": 10.609, "alpha": 73.28, "beta": 75.19, "gamma": 77.37}, "sites": [["Cu", "2i", 0.1144, 0.0857, 0.0931], ["Cu", "2i", 0.1472, 0.5102, 0.2572], ["Cu", "2i", 0.295, 0.7882, 0.6907], ["Cu", "2i", 0.3739, 0.1213, 0.2552], ["P", "2i", 0.096, 0.0255, 0.5678], ["P", "2i", 0.1527, 0.3932, 0.9779], ["P", "2i", 0.3328, 0.5604, 0.0466], ["Se", "2i", 0.1943, 0.8424, 0.2917], ["Se", "2i", 0.2315, 0.4522, 0.7527], ["Se", "2i", 0.2904, 0.275, 0.4373], ["Se", "2i", 0.2925, 0.878, 0.9089]], "relaxed_in": "r²SCAN", "starting_structure": "a calculated one from the Materials Cloud three-dimensional crystals database, as copied in the data set Massive Atomic Diversity"}, "values": {"sites": {"Cu1": {"Vzz_1e21_V_per_m2": -4.22, "asymmetry": 0.42, "Vzz_axis": "at 19° to its shortest bond (to P)", "isotope": "63Cu", "quadrupole_coupling_size_MHz": 22.5, "highest_NQR_line_MHz": 11.6}, "Cu2": {"Vzz_1e21_V_per_m2": 3.58, "asymmetry": 0.41, "Vzz_axis": "at 59° to its shortest bond (to P)", "isotope": "63Cu", "quadrupole_coupling_size_MHz": 19.0, "highest_NQR_line_MHz": 9.78}, "Cu3": {"Vzz_1e21_V_per_m2": -4.25, "asymmetry": 0.87, "Vzz_axis": "at 17° to its shortest bond (to P)", "isotope": "63Cu", "quadrupole_coupling_size_MHz": 22.6, "highest_NQR_line_MHz": 12.7}, "Cu4": {"Vzz_1e21_V_per_m2": 5.28, "asymmetry": 0.53, "Vzz_axis": "at 88° to its shortest bond (to Se)", "isotope": "63Cu", "quadrupole_coupling_size_MHz": 28.1, "highest_NQR_line_MHz": 14.7}, "P1": {"Vzz_1e21_V_per_m2": -9.67, "asymmetry": 0.28}, "P2": {"Vzz_1e21_V_per_m2": -8.26, "asymmetry": 0.3}, "P3": {"Vzz_1e21_V_per_m2": -7.9, "asymmetry": 0.64}, "Se1": {"Vzz_1e21_V_per_m2": 33.2, "asymmetry": 0.55}, "Se2": {"Vzz_1e21_V_per_m2": 39.1, "asymmetry": 0.25}, "Se3": {"Vzz_1e21_V_per_m2": 36.2, "asymmetry": 0.27}, "Se4": {"Vzz_1e21_V_per_m2": 33.7, "asymmetry": 0.4}}}, "ground_state": {"method": "r²SCAN", "program": "dft", "energy_above_hull_meV_per_atom": 7, "magnetic_order": "none"}, "notes_on_the_results": {"notes": ["By Löwdin's projections, Cu1's d orbitals hold 9.79 electrons, and dxy + dx²−y² − (dxz + dyz)/2 − dz² is +0.09, with z along the axis of Vzz; Cu3's d orbitals hold 9.79 electrons, and dxy + dx²−y² − (dxz + dyz)/2 − dz² is +0.05, with z along the axis of Vzz; Cu4's d orbitals hold 9.81 electrons, and dxy + dx²−y² − (dxz + dyz)/2 − dz² is −0.04, with z along the axis of Vzz. These counts move charge from anions to cations, so they compare only between sites with like neighbours, and to about 0.03 electron. A positive imbalance makes Vzz more positive, but uneven p orbitals, which aren't counted, often outweigh it.", "Where the asymmetry is near 1, Vzz's sign and axis say little."]}, "run_times": {"this_property": ["r²SCAN single point with electric field gradients (22 atoms, 90 k-points): 23 s on 16 vCPUs (AMD EPYC).", "r²SCAN single point (22 atoms, 90 k-points): 41 s on 16 vCPUs (AMD EPYC).", "Together these used 17 vCPU-minutes."]}}